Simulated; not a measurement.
{"material": "amorphous SiO₂/largely crystalline HfO₂ with an oxide layer of 50% Nd and 50% Sc", "family": "dipole layers between amorphous silica and largely crystalline hafnia", "design": {"dopant": "Sc", "codopant": "Nd", "share": 50}, "added_cations_1e14_per_cm2": {"Nd": 3.63, "Sc": 3.63}, "method": "Learned potentials made this structure. NEP89 quenched the two films, and PET-MAD relaxed them, and then, with every mass set to 25 u, melted the middle of the stack at 5000 K, held it at 3200 K for 4.5 ps, cooled it to 1400 K in 9 ps and then to 100 K, and relaxed it. r²SCAN in our DFT code at 500 eV (PAW, Γ point, dipole correction) then relaxed it for up to 12 steps, towards 0.12 eV/Å. Atoms tagged 0 stayed where the potentials put them, and those tagged 2 moved as one body. The undoped stacks' and crystalline oxides' values were calculated beforehand in our DFT code, with the same PAW files. A threshold shift is the vacuum step of a blank, which is the same stack with a layer of HfO₂, less this stack's. The learned potential is poor for open 4f shells, so it melted La in place of Nd, and only the DFT relaxation tells the two apart. There Nd is trivalent, with its 4f electrons held in the core, so their levels are left out of the gap.", "check_against_measurements": "This method missed its check: for six elements, differences between mean shifts were 0.32 V off, where 0.25 was allowed and predicting no change gives 0.44. That supports a large change's direction, and not its size. The other quantities are unchecked. No measured shift was compared for Nd. Measured with Sc alone, in other stacks: −0.05 V for a whole film of its oxide, with fixed charge taken out (Adachi et al., ECS Transactions 11(4), 157, 2007).", "limits": "There is no silicon channel, gate metal or fixed charge, and the layer was put at the interface by hand. The potentials have no explicit long-range electrostatics. PET-MAD's energies favour large dipoles more than r²SCAN's do, so it probably exaggerates differences between layers. The slab's free faces can set its gap. The melt's height is fixed by an assumed volume for each oxide, which the added thickness mostly repeats.", "note": "This is one small glass. Its step scatters from glass to glass by 0.6 to 1.2 V, depending on the layer, so only the mean of many is a prediction. A state's shares are as our DFT code divides it among the atoms, and another division would give other shares.", "caution": "Some of these results are doubtful; see the notes after them.", "zero_of_the_shifts": "The blank only adds HfO₂ to HfO₂, which should shift nothing, yet its vacuum step lies 0.26 ± 0.05 V from that of the stack with no layer, for an unknown cause. So the zero of these shifts is unsure by about that much, and those from the blank were mostly more negative than the measured ones.", "threshold_shift_of_all_cells_V": {"mean": -0.433, "standard_error": 0.063, "cells": 128, "mean_from_the_stack_with_no_layer": -0.168}, "r2SCAN": {"vacuum_step_hafnia_less_silica_eV": -0.847, "slab_gap_eV": 4.561, "highest_filled_state_shares": {"O": 0.96, "Si": 0.0, "Hf": 0.04, "Nd": 0.0, "Sc": 0.0}, "lowest_empty_state_shares": {"O": 0.48, "Si": 0.04, "Hf": 0.43, "Nd": 0.03, "Sc": 0.02}, "threshold_shift_V": 0.05, "largest_force_left_eV_per_angstrom": 0.115, "dopants": {"Nd": {"effective_coordination_number": 4.67, "oxygen_bond_angstrom": 2.342, "share_of_its_oxygens_on_Si": 0.57, "share_of_its_oxygens_on_Hf": 0.21}, "Sc": {"effective_coordination_number": 4.82, "oxygen_bond_angstrom": 2.05, "share_of_its_oxygens_on_Si": 0.32, "share_of_its_oxygens_on_Hf": 0.53}}, "Si_O_Si_bridges": 43, "oxygens_on_one_Si": 11, "O_O_bonds": 0}, "structure_from_the_learned_potentials": {"cell_angstrom": [10.5, 10.5, 29.0], "elements": "O Si O O Si O O O Si O O O Si Si O O Si O O Si Si Si O O O O O O O Si Si O O Si O Si Si O Si O O O O O O O Si O O Si O Si O Si O Si O O O Si O O O Si O O Si Si O O O O O O Hf O O Hf O Hf O Hf O O Hf O O O O O O Hf O O Hf Hf O O Hf O Hf O O O O O O Hf Hf Hf O Hf O Hf Hf O Hf O O O O Hf O O O Hf Hf O O Hf O O O Hf O O Hf O O O Hf O O O O O O Nd O O O Sc O O Sc O Nd O O Sc O Nd Sc Nd", "tags": "11101001111001111000000001101101110011010000100011111010011010010000101122212222121121212211212111112211211111222112112211221221122212111222122111111111111111111111", "positions_angstrom": [[8.571, 5.877, 11.211], [7.309, 1.1, 14.674], [5.356, 5.479, 9.511], [5.727, 4.44, 7.295], [4.948, 7.413, 13.147], [9.86, 3.636, 5.895], [4.069, 10.345, 7.633], [6.868, 6.842, 8.632], [8.55, 3.256, 16.336], [6.934, 3.757, 9.655], [4.435, 4.19, 12.373], [3.89, 1.062, 5.291], [5.192, 7.603, 6.079], [7.229, 2.119, 9.655], [0.498, 5.108, 10.096], [3.063, 5.846, 9.143], [1.5, 6.182, 9.313], [2.062, 2.992, 5.644], [9.553, 6.292, 6.053], [6.739, 4.906, 8.452], [4.602, 10.347, 6.088], [10.162, 10.208, 6.521], [0.714, 2.523, 7.831], [4.682, 3.587, 5.207], [3.867, 2.398, 7.55], [8.845, 7.708, 13.097], [0.429, 5.489, 12.637], [0.279, 1.008, 5.723], [8.759, 2.031, 9.039], [7.883, 8.052, 9.005], [3.622, 2.554, 5.93], [1.571, 7.494, 10.32], [2.756, 3.802, 14.89], [7.945, 7.286, 11.875], [6.201, 0.14, 6.256], [4.479, 6.776, 8.923], [2.942, 8.158, 10.934], [0.721, 1.257, 10.196], [4.22, 1.172, 8.575], [3.315, 1.194, 9.874], [7.399, 4.626, 5.319], [4.439, 8.884, 5.381], [8.222, 4.952, 7.766], [5.248, 6.187, 5.284], [5.852, 1.433, 9.055], [1.017, 6.368, 7.76], [5.783, 4.693, 5.702], [9.318, 7.638, 8.388], [7.432, 4.322, 15.946], [9.967, 5.041, 11.421], [3.48, 7.326, 12.251], [2.133, 0.777, 10.91], [8.754, 2.942, 17.979], [8.778, 4.847, 6.219], [6.301, 6.864, 12.154], [7.301, 9.563, 6.758], [8.658, 9.953, 5.98], [8.376, 1.819, 13.635], [4.218, 8.061, 9.913], [10.303, 7.266, 7.144], [7.423, 1.818, 11.231], [10.142, 0.188, 8.075], [4.367, 7.405, 7.449], [8.13, 2.782, 12.367], [7.586, 9.566, 8.361], [0.325, 8.695, 6.49], [10.347, 1.604, 8.842], [0.586, 2.57, 6.215], [9.5, 3.48, 11.727], [6.732, 8.081, 6.356], [7.923, 8.31, 10.609], [2.453, 9.689, 11.256], [8.792, 9.49, 21.779], [5.293, 6.768, 21.978], [1.794, 8.242, 23.364], [3.494, 8.084, 19.987], [3.535, 1.846, 23.788], [0.04, 0.405, 22.258], [5.286, 4.238, 21.781], [0.04, 5.654, 22.265], [10.389, 8.374, 16.243], [5.295, 8.241, 23.368], [5.282, 2.663, 17.912], [10.038, 3.352, 15.765], [7.041, 0.404, 22.265], [3.622, 0.138, 20.045], [7.039, 1.843, 23.793], [7.011, 2.919, 19.842], [0.043, 9.537, 23.731], [1.791, 6.767, 21.976], [10.491, 0.115, 20.115], [8.887, 4.252, 19.662], [1.789, 1.518, 21.972], [7.042, 8.089, 20.006], [8.787, 2.99, 23.369], [1.757, 9.193, 19.706], [3.485, 2.886, 19.693], [7.011, 0.16, 20.116], [6.961, 1.511, 18.449], [5.254, 5.431, 18.121], [1.787, 2.989, 23.365], [7.046, 9.537, 23.741], [10.497, 8.15, 19.408], [1.836, 5.42, 18.068], [3.542, 7.098, 23.788], [8.697, 0.294, 18.264], [3.528, 5.402, 20.104], [5.237, 3.995, 19.582], [0.081, 1.383, 18.387], [3.582, 6.715, 18.523], [0.039, 1.843, 23.789], [3.541, 5.654, 22.263], [8.792, 6.768, 21.977], [3.63, 1.333, 18.21], [1.733, 4.039, 19.635], [8.79, 1.52, 21.976], [0.099, 6.881, 17.64], [0.028, 0.498, 16.505], [3.545, 9.54, 23.739], [0.044, 7.095, 23.792], [1.779, 0.183, 18.374], [8.739, 9.273, 19.665], [5.298, 9.488, 21.783], [5.291, 1.516, 21.979], [7.06, 5.421, 20.07], [8.794, 8.241, 23.366], [7.04, 5.653, 22.266], [0.082, 5.363, 20.162], [5.256, 7.901, 18.143], [3.54, 0.404, 22.262], [7.03, 4.286, 23.742], [1.797, 9.489, 21.778], [1.668, 2.738, 17.852], [5.287, 2.992, 23.367], [5.391, 0.178, 18.162], [0.004, 2.882, 19.812], [5.283, 9.308, 19.676], [8.781, 4.24, 21.784], [7.044, 7.094, 23.793], [1.787, 4.238, 21.782], [6.996, 6.758, 18.494], [0.032, 4.286, 23.738], [3.536, 4.289, 23.739], [5.798, 1.585, 14.377], [2.068, 8.041, 17.817], [2.011, 9.196, 14.552], [3.263, 0.595, 16.318], [2.277, 3.877, 12.721], [7.732, 1.764, 16.173], [5.111, 8.952, 13.47], [4.891, 6.304, 14.292], [1.318, 4.098, 16.251], [8.892, 5.733, 18.178], [8.298, 8.252, 17.812], [8.91, 9.751, 16.43], [7.107, 3.961, 12.781], [3.789, 0.172, 14.057], [2.342, 1.536, 12.309], [7.69, 10.071, 14.928], [5.936, 4.835, 11.412], [0.565, 5.949, 15.889], [0.456, 7.46, 14.076], [1.632, 9.755, 16.41], [5.408, 4.133, 14.823]]}, "structure_after_r2SCAN": {"cell_angstrom": [10.5, 10.5, 29.0], "elements": "O Si O O Si O O O Si O O O Si Si O O Si O O Si Si Si O O O O O O O Si Si O O Si O Si Si O Si O O O O O O O Si O O Si O Si O Si O Si O O O Si O O O Si O O Si Si O O O O O O Hf O O Hf O Hf O Hf O O Hf O O O O O O Hf O O Hf Hf O O Hf O Hf O O O O O O Hf Hf Hf O Hf O Hf Hf O Hf O O O O Hf O O O Hf Hf O O Hf O O O Hf O O Hf O O O Hf O O O O O O Nd O O O Sc O O Sc O Nd O O Sc O Nd Sc Nd", "tags": "11101001111001111000000001101101110011010000100011111010011010010000101122212222121121212211212111112211211111222112112211221221122212111222122111111111111111111111", "positions_angstrom": [[8.585, 5.931, 11.207], [7.152, 1.218, 14.502], [5.347, 5.474, 9.487], [5.727, 4.44, 7.295], [4.929, 7.463, 13.117], [9.86, 3.636, 5.895], [4.069, 10.345, 7.633], [6.874, 6.837, 8.641], [8.424, 3.415, 16.096], [6.934, 3.758, 9.641], [4.38, 4.285, 12.335], [3.89, 1.062, 5.291], [5.192, 7.603, 6.079], [7.226, 2.123, 9.62], [0.488, 5.111, 10.06], [3.06, 5.851, 9.143], [1.498, 6.19, 9.306], [2.062, 2.992, 5.644], [9.553, 6.292, 6.053], [6.739, 4.906, 8.452], [4.602, 10.347, 6.088], [10.162, 10.208, 6.521], [0.714, 2.523, 7.831], [4.682, 3.587, 5.207], [3.867, 2.398, 7.55], [8.802, 7.792, 13.081], [0.455, 5.496, 12.582], [0.279, 1.008, 5.723], [8.756, 2.039, 9.004], [7.883, 8.055, 9.004], [3.622, 2.554, 5.93], [1.564, 7.504, 10.309], [2.728, 3.911, 14.759], [7.92, 7.328, 11.865], [6.201, 0.14, 6.256], [4.479, 6.776, 8.923], [2.942, 8.166, 10.918], [0.706, 1.258, 10.201], [4.22, 1.172, 8.575], [3.294, 1.208, 9.851], [7.399, 4.626, 5.319], [4.439, 8.884, 5.381], [8.222, 4.952, 7.766], [5.248, 6.187, 5.284], [5.845, 1.433, 9.034], [1.017, 6.368, 7.76], [5.783, 4.693, 5.702], [9.318, 7.638, 8.388], [7.337, 4.504, 15.705], [9.961, 5.067, 11.383], [3.466, 7.326, 12.222], [2.124, 0.783, 10.888], [8.617, 3.091, 17.728], [8.778, 4.847, 6.219], [6.286, 6.898, 12.132], [7.301, 9.563, 6.758], [8.658, 9.953, 5.98], [8.343, 1.863, 13.553], [4.217, 8.067, 9.9], [10.303, 7.266, 7.144], [7.408, 1.818, 11.19], [10.142, 0.188, 8.075], [4.367, 7.405, 7.449], [8.099, 2.826, 12.291], [7.586, 9.566, 8.361], [0.325, 8.695, 6.49], [10.347, 1.604, 8.842], [0.586, 2.57, 6.215], [9.476, 3.511, 11.659], [6.732, 8.081, 6.356], [7.917, 8.341, 10.595], [2.458, 9.704, 11.221], [8.654, 9.648, 21.476], [5.155, 6.926, 21.676], [1.656, 8.4, 23.061], [3.371, 8.238, 19.696], [3.397, 2.004, 23.485], [-0.099, 0.563, 21.955], [5.148, 4.396, 21.479], [-0.098, 5.812, 21.962], [10.284, 8.499, 15.978], [5.157, 8.399, 23.066], [5.139, 2.833, 17.594], [9.927, 3.477, 15.56], [6.903, 0.562, 21.962], [3.476, 0.289, 19.752], [6.9, 2.001, 23.49], [6.862, 3.07, 19.554], [-0.095, 9.695, 23.428], [1.653, 6.925, 21.673], [10.358, 0.27, 19.818], [8.754, 4.414, 19.37], [1.651, 1.676, 21.669], [6.903, 8.232, 19.704], [8.649, 3.148, 23.066], [1.629, 9.343, 19.414], [3.366, 3.038, 19.412], [6.877, 0.307, 19.82], [6.821, 1.663, 18.162], [5.117, 5.58, 17.801], [1.649, 3.147, 23.062], [6.908, 9.695, 23.438], [10.359, 8.313, 19.112], [1.707, 5.547, 17.794], [3.404, 7.256, 23.485], [8.564, 0.438, 17.974], [3.403, 5.56, 19.806], [5.107, 4.153, 19.278], [-0.057, 1.524, 18.094], [3.456, 6.872, 18.232], [-0.099, 2.001, 23.486], [3.402, 5.812, 21.96], [8.654, 6.926, 21.674], [3.486, 1.49, 17.932], [1.608, 4.178, 19.358], [8.652, 1.678, 21.673], [-0.017, 7.019, 17.386], [-0.111, 0.633, 16.22], [3.407, 9.698, 23.437], [-0.094, 7.253, 23.49], [1.644, 0.324, 18.08], [8.594, 9.421, 19.371], [5.16, 9.646, 21.48], [5.153, 1.674, 21.676], [6.916, 5.579, 19.756], [8.656, 8.399, 23.063], [6.902, 5.811, 21.964], [-0.046, 5.524, 19.859], [5.12, 8.06, 17.846], [3.402, 0.562, 21.959], [6.892, 4.444, 23.44], [1.659, 9.647, 21.476], [1.561, 2.863, 17.589], [5.149, 3.15, 23.065], [5.248, 0.341, 17.882], [-0.124, 3.039, 19.514], [5.15, 9.456, 19.378], [8.643, 4.398, 21.482], [6.906, 7.252, 23.491], [1.649, 4.396, 21.479], [6.857, 6.91, 18.174], [-0.106, 4.444, 23.436], [3.398, 4.447, 23.437], [5.662, 1.722, 14.142], [1.938, 8.18, 17.545], [1.935, 9.27, 14.314], [3.134, 0.731, 16.037], [2.244, 3.881, 12.629], [7.555, 1.94, 15.966], [5.077, 9.015, 13.354], [4.883, 6.4, 14.299], [1.222, 4.234, 16.033], [8.769, 5.884, 17.89], [8.16, 8.399, 17.526], [8.785, 9.854, 16.163], [7.07, 3.993, 12.706], [3.732, 0.218, 13.879], [2.36, 1.564, 12.272], [7.439, 10.181, 14.779], [5.902, 4.888, 11.386], [0.491, 6.077, 15.648], [0.415, 7.534, 13.904], [1.498, 9.892, 16.134], [5.287, 4.194, 14.709]]}, "notes_on_the_results": {"known_limit": "Where our DFT code holds a lanthanide's 4f shell in the core, it uses pslibrary's PAW files with an added f projector. That projector was set by agreement with VASP, so a repeat in VASP isn't wholly independent. "}, "run_times": ["melt and quench of 2 cells with the learned potential PET-MAD, 64 runs (164 atoms): 2,202 to 6,378 s each on 4 vCPUs (AMD EPYC, Intel Xeon).", "r²SCAN relaxation in our DFT code, 128 runs (164 atoms): 132 to 704 s each on 16 vCPUs (AMD EPYC, Intel Xeon).", "HSE06 single point in our DFT code, 4 runs (164 atoms): 435 to 778 s each on 16 vCPUs (AMD EPYC)."]}